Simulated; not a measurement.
{"material": "amorphous Hf₇₄Ti₂₆ oxide", "family": "amorphous high-κ oxides", "design": {"base": "Hf", "second": "Ti", "second_percent": 26, "third": null, "third_percent": 0, "fourth": null, "fourth_percent": 0, "nitrogen": 0}, "nominal_atomic_percent": {"Hf": 24.67, "O": 66.67, "Ti": 8.67}, "method": "One cell of this glass, which learned potentials quenched from the melt and DFT then relaxed. One cell's values scatter about the glass's. Springs kept the hot anions from pairing. So fast a quench leaves more disorder than a real glass has, and the composition may really crystallise or unmix. VASP then calculated the cells in r²SCAN+rVV10 at one k-point, without spin. A cell counts as relaxed if no force is over 0.15 eV/Å. A learned potential proposes how the ions follow a strain or a field, and directions in which it slides are pinned. That can leave one cell's modulus a fifth too high. The moduli are Voigt's averages, an upper bound. Neighbours are counted within 1.32 times the cation's usual distance to its three nearest anions, and their means are over the cations. The mean bond length averages each kind of bond's median. The formation energy is from the elements' crystals and molecules, whose runs had their own cutoff and k-meshes, with no correction. The electrons' responses are plain r²SCAN's. The spectrum is of independent electrons on a finer mesh, with the empty bands raised by HSE06's shift. Tauc's line is fitted where α is 30,000 to 200,000 per cm, and no gap is given where it ends well below the cells' lowest transitions. The index is at 633 nm, from ε∞ in a finite field, with that spectrum's dispersion.", "check_against_measurements": {"summary": "Against measurements on dense films and bulk glasses of oxides and oxynitrides, this method's mean error, and its root-mean-square error in a change, were: density 1% low and 5% (45 cases); Young's modulus 18% low and 21% (29 cases); index 1% high and 3% (34 cases); dielectric constant κ 3% low and 37% (76 cases); Tauc gap 13% low and 23% (31 cases, and 1 with no value). Over amorphous materials of all sorts, they were 1% high and 2% for 50 bond lengths, and 1% high and 13% for 53 coordination numbers. No formation energy or thermal conductivity was compared.", "properties": {"density": {"bar": "met", "least_change_taken_as_resolved": "12%"}, "Young's modulus": {"bar": "missed, with an error in a change of 21% (23% among films), against a bar of 11% and 64% for predicting no change", "least_change_taken_as_resolved": "26%"}, "refractive index": {"bar": "missed, with an error in a change of 4.1% among films, against a bar of 3.5% and 19% for predicting no change", "least_change_taken_as_resolved": "7%"}, "dielectric constant κ": {"bar": "missed, with an error in a change of 37% (45% among films), against a bar of 15% and 90% for predicting no change", "least_change_taken_as_resolved": "57%"}, "Tauc gap": {"bar": "missed, with an error in a change of 23%, against a bar of 9% and 39% for predicting no change", "least_change_taken_as_resolved": "26%"}, "mean bond length": {"bar": "missed, with an error in a change of 2.7% among films, against a bar of 2% and 22% for predicting no change", "least_change_taken_as_resolved": "4%"}, "mean coordination number": {"bar": "missed, with an error in a change of 13% (15% among films), against a bar of 10% and 69% for predicting no change", "least_change_taken_as_resolved": "17%"}}}, "atoms_in_the_cell": {"Hf": 25, "O": 68, "Ti": 9}, "density_g_per_cm3": 8.258, "youngs_modulus_gpa": 146.165, "mean_coordination": 6.324, "mean_bond_length_angstrom": 2.067, "formation_energy_ev_per_atom": -3.61, "bulk_modulus_gpa": 135.638, "shear_modulus_gpa": 55.349, "failures": [], "structure_from_the_learned_potential": {"cubic_cell_side_angstrom": 10.661, "positions_angstrom": {"Hf": [[5.791, 10.611, 6.258], [7.957, 0.223, 9.073], [7.958, 5.612, 4.464], [8.003, 8.082, 6.683], [4.155, 3.63, 0.864], [5.002, 6.416, 10.275], [0.438, 7.299, 7.937], [1.483, 4.079, 2.615], [10.436, 1.171, 1.023], [2.891, 9.082, 5.308], [2.366, 1.447, 6.706], [5.343, 2.792, 8.795], [5.081, 6.685, 7.06], [10.545, 7.673, 3.539], [1.204, 6.403, 0.581], [2.549, 9.086, 1.258], [4.731, 6.115, 3.359], [10.031, 10.611, 5.969], [9.377, 3.951, 0.007], [4.528, 3.416, 5.47], [2.093, 1.037, 3.316], [7.893, 4.954, 7.88], [10.592, 1.983, 8.46], [9.867, 3.078, 4.917], [2.061, 5.828, 5.154]], "O": [[9.77, 0.548, 9.894], [9.857, 9.518, 4.14], [1.45, 0.017, 5.233], [9.385, 3.659, 8.586], [4.776, 5.492, 1.527], [5.59, 4.468, 10.114], [8.3, 5.505, 10.027], [6.609, 6.667, 3.406], [7.943, 8.893, 8.72], [7.737, 9.956, 5.79], [1.723, 9.283, 10.059], [6.61, 7.308, 0.457], [8.378, 3.75, 3.584], [3.66, 10.405, 6.705], [6.846, 0.977, 2.749], [1.121, 5.742, 6.899], [4.184, 2.317, 7.145], [1.304, 7.768, 4.99], [9.001, 6.528, 2.756], [6.023, 0.571, 8.237], [7.328, 2.317, 9.671], [10.599, 4.85, 1.303], [0.807, 8.156, 1.767], [2.178, 8.381, 7.36], [3.876, 7.136, 5.162], [1.174, 0.322, 7.943], [3.052, 7.253, 0.461], [6.806, 0.03, 0.145], [5.951, 4.406, 4.368], [10.394, 7.34, 9.865], [4.88, 9.92, 4.554], [4.384, 8.975, 9.403], [8.998, 0.959, 7.503], [3.856, 6.227, 8.589], [3.502, 0.674, 9.224], [6.424, 6.56, 8.605], [5.977, 3.129, 2.033], [1.395, 6.125, 3.09], [6.167, 3.978, 7.382], [8.813, 8.269, 0.784], [9.173, 10.623, 1.923], [9.055, 6.67, 7.837], [2.96, 2.545, 2.23], [0.405, 2.228, 2.986], [5.811, 8.566, 6.773], [2.756, 9.75, 3.301], [3.015, 2.129, 4.859], [8.667, 2.493, 1.171], [0.343, 2.685, 10.398], [3.583, 4.937, 6.502], [4.356, 10.251, 1.226], [1.492, 0.291, 1.48], [8.89, 1.28, 4.552], [1.626, 3.065, 7.811], [3.363, 4.638, 3.938], [0.754, 4.275, 4.602], [7.047, 9.134, 2.865], [0.208, 1.922, 6.207], [2.429, 4.732, 0.98], [5.964, 1.865, 5.127], [10.029, 8.879, 6.992], [4.467, 8.004, 2.567], [6.931, 6.258, 6.178], [3.471, 3.611, 9.473], [8.777, 4.35, 6.04], [5.072, 1.906, 0.07], [1.381, 5.682, 9.327], [9.095, 7.161, 5.137]], "Ti": [[5.207, 9.593, 2.787], [2.501, 4.688, 8.305], [7.621, 7.592, 1.938], [2.625, 9.729, 8.641], [6.854, 1.802, 0.809], [8.47, 7.41, 9.854], [6.827, 2.68, 3.606], [8.349, 10.513, 3.422], [4.924, 10.554, 10.037]]}}, "structure_relaxed_by_dft": {"cubic_cell_side_angstrom": 10.635, "positions_angstrom": {"Hf": [[5.768, 10.585, 6.247], [7.945, 0.23, 9.056], [7.938, 5.602, 4.456], [7.978, 8.066, 6.671], [4.133, 3.623, 0.843], [4.974, 6.416, 10.252], [0.426, 7.286, 7.947], [1.483, 4.06, 2.612], [10.392, 1.169, 1.035], [2.893, 9.054, 5.29], [2.364, 1.444, 6.686], [5.333, 2.789, 8.763], [5.067, 6.666, 7.04], [10.508, 7.649, 3.535], [1.19, 6.388, 0.596], [2.519, 9.076, 1.229], [4.725, 6.093, 3.351], [10.032, 10.578, 5.968], [9.354, 3.943, 10.635], [4.518, 3.41, 5.452], [2.1, 1.029, 3.301], [7.88, 4.938, 7.855], [10.575, 1.98, 8.444], [9.85, 3.066, 4.906], [2.053, 5.818, 5.143]], "O": [[9.749, 0.538, 9.877], [9.837, 9.482, 4.135], [1.453, 0.007, 5.202], [9.367, 3.648, 8.559], [4.764, 5.482, 1.513], [5.569, 4.461, 10.076], [8.264, 5.488, 9.999], [6.592, 6.683, 3.422], [7.932, 8.875, 8.699], [7.716, 9.926, 5.746], [1.679, 9.193, 9.98], [6.604, 7.292, 0.441], [8.363, 3.741, 3.571], [3.656, 10.372, 6.695], [6.849, 1.004, 2.74], [1.129, 5.742, 6.898], [4.184, 2.298, 7.12], [1.316, 7.752, 4.961], [8.969, 6.5, 2.753], [6.006, 0.575, 8.224], [7.323, 2.32, 9.647], [10.572, 4.834, 1.304], [0.805, 8.145, 1.769], [2.188, 8.346, 7.319], [3.881, 7.118, 5.144], [1.159, 0.302, 7.895], [3.04, 7.24, 0.452], [6.791, 0.027, 0.148], [5.935, 4.418, 4.348], [10.351, 7.306, 9.866], [4.882, 9.867, 4.558], [4.378, 8.931, 9.389], [8.983, 0.953, 7.481], [3.835, 6.21, 8.569], [3.471, 0.658, 9.197], [6.405, 6.555, 8.587], [5.962, 3.135, 2.012], [1.387, 6.11, 3.077], [6.145, 3.98, 7.346], [8.795, 8.261, 0.806], [9.142, 10.594, 1.947], [9.031, 6.656, 7.828], [2.96, 2.532, 2.221], [0.404, 2.226, 2.991], [5.794, 8.556, 6.781], [2.804, 9.733, 3.274], [3.007, 2.121, 4.84], [8.647, 2.489, 1.175], [0.343, 2.679, 10.381], [3.572, 4.922, 6.482], [4.329, 10.227, 1.207], [1.483, 0.285, 1.467], [8.891, 1.267, 4.558], [1.628, 3.051, 7.794], [3.352, 4.621, 3.923], [0.747, 4.28, 4.595], [7.004, 9.13, 2.843], [0.226, 1.925, 6.196], [2.423, 4.721, 0.977], [5.948, 1.861, 5.104], [10.009, 8.851, 6.986], [4.449, 7.969, 2.543], [6.919, 6.252, 6.171], [3.465, 3.602, 9.434], [8.755, 4.343, 6.026], [5.062, 1.895, 0.057], [1.37, 5.66, 9.317], [9.085, 7.137, 5.137]], "Ti": [[5.153, 9.566, 2.776], [2.493, 4.688, 8.278], [7.588, 7.578, 1.94], [2.619, 9.679, 8.599], [6.831, 1.803, 0.82], [8.417, 7.393, 9.843], [6.811, 2.688, 3.594], [8.32, 10.474, 3.453], [4.912, 10.531, 9.996]]}}, "run_times": ["melt and quench on the learned potential PET-MAD-S 1.6 (with VASP's single points, to correct its pressure), 5 runs (102 atoms): 5,267 to 8,863 s each on 4 vCPUs (Intel Xeon).", "r²SCAN+rVV10 relaxation in VASP, 6 runs (99 to 102 atoms): 374 to 1,649 s each on 16 vCPUs (AMD EPYC, Intel Xeon).", "r²SCAN response to a field in VASP, 4 runs (99 to 102 atoms): 956 to 2,275 s each on 16 vCPUs (AMD EPYC, Intel Xeon).", "r²SCAN+rVV10 force constants in VASP, 4 runs (99 to 102 atoms): 654 to 2,496 s each on 16 vCPUs (AMD EPYC, Intel Xeon).", "r²SCAN+rVV10 elastic constants in VASP, 6 runs (99 to 102 atoms): 1,100 to 1,290 s each on 16 vCPUs (AMD EPYC, Intel Xeon).", "HSE06 levels in VASP, 4 runs (99 to 102 atoms): 281 to 461 s each on 16 vCPUs (AMD EPYC).", "r²SCAN optical spectrum in VASP, 4 runs (99 to 102 atoms): 644 to 1,222 s each on 16 vCPUs (AMD EPYC).", "melt and quench on the learned potential PET-MAD-S 1.6 (99 atoms): 8,098 s on 4 vCPUs (AMD EPYC)."]}